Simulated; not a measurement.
{"material": "amorphous Ge₃₈As₂₁Se₄₁", "family": "selector and phase-change alloys", "design": {"base": "Se", "second": "As", "second_percent": 21, "third": "Ge", "third_percent": 38, "fourth": null, "fourth_percent": 0}, "nominal_atomic_percent": {"As": 21.0, "Ge": 38.0, "Se": 41.0}, "method": "One cell of this glass, which learned potentials quenched from the melt and DFT then relaxed. One cell's values scatter about the glass's. The melts were cooled under a load, which was chosen to bring six trial glasses near their measured densities. So fast a quench leaves more disorder than a real glass has, and the composition may really crystallise or unmix. VASP then calculated the cells in r²SCAN+rVV10 at one k-point, without spin. A learned potential proposes how the ions follow a strain or a field, and directions in which it slides are pinned. That can leave one cell's modulus a fifth too high. The moduli are Voigt's averages, an upper bound. Neighbours are counted within 0.4 Å of the sum of their covalent radii but not across four-membered rings, and their means are over the atoms. The mean bond length averages each kind of bond's median. The formation energy is from the elements' crystals and molecules, with no correction. The electrons' responses are plain r²SCAN's. The spectrum is of independent electrons on a finer mesh, with the empty bands raised by HSE06's shift. Tauc's line is fitted where α is 100,000 to 400,000 per cm. The index is at 1550 nm, from that spectrum alone. The index leaves out the defects' absorption, below the Tauc gap or under 0.25 eV in r²SCAN. A nearly gapless cell's index can be a fifth from the others'.", "check_against_measurements": {"summary": "Against measurements on chalcogenide films and glasses, this method's mean error, and its root-mean-square error in a change, were: density 3% low and 4% (32 cases, and 1 with no value); Young's modulus 14% low and 20% (32 cases); index 7% high and 11% (18 cases); dielectric constant κ 4% high and 24% (8 cases, and 2 with no value); Tauc gap 22% low and 29% (27 cases). Over amorphous materials of all sorts, they were 1% high and 2% for 50 bond lengths, and 1% high and 13% for 53 coordination numbers. Between like materials the Tauc gap did no better than predicting no change. There were too few cases to judge dielectric constant κ. No formation energy or thermal conductivity was compared.", "properties": {"density": {"bar": "met", "least_change_taken_as_resolved": "10%"}, "Young's modulus": {"bar": "missed, with an error in a change of 20%, against a bar of 13% and 44% for predicting no change", "least_change_taken_as_resolved": "22%"}, "refractive index": {"bar": "missed, with an error in a change of 11%, against a bar of 3.5% and 22% for predicting no change", "least_change_taken_as_resolved": "13%"}, "mean bond length": {"bar": "missed, with an error in a change of 2.7% among films, against a bar of 2% and 22% for predicting no change", "least_change_taken_as_resolved": "4%"}, "mean coordination number": {"bar": "missed, with an error in a change of 13% (15% among films), against a bar of 10% and 69% for predicting no change", "least_change_taken_as_resolved": "17%"}}, "failed": {"Tauc gap, between like materials": "an error in a change of 29%, against a bar of 9% and 24% for predicting no change"}}, "atoms_in_the_cell": {"As": 20, "Ge": 37, "Se": 40}, "density_g_per_cm3": 4.805, "youngs_modulus_gpa": 33.15, "mean_coordination": 2.99, "mean_bond_length_angstrom": 2.459, "formation_energy_ev_per_atom": -0.086, "bulk_modulus_gpa": 21.452, "shear_modulus_gpa": 13.34, "failures": [], "structure_from_the_learned_potential": {"cubic_cell_side_angstrom": 13.642, "positions_angstrom": {"As": [[11.265, 9.829, 0.737], [8.05, 3.355, 3.676], [7.187, 4.525, 11.19], [9.227, 7.051, 1.706], [13.431, 10.871, 1.212], [5.0, 1.317, 2.587], [0.348, 8.347, 11.545], [6.627, 8.786, 4.323], [1.335, 6.114, 11.528], [5.64, 1.367, 10.162], [7.072, 3.131, 9.149], [6.987, 10.536, 1.797], [0.047, 6.886, 1.717], [5.634, 4.394, 1.296], [0.855, 11.997, 12.889], [5.585, 3.55, 3.613], [3.028, 8.742, 0.802], [5.528, 2.087, 0.267], [6.239, 5.406, 6.689], [3.122, 2.226, 13.264]], "Ge": [[7.09, 8.148, 1.149], [3.417, 7.022, 10.374], [8.234, 4.758, 1.659], [6.462, 12.702, 4.637], [4.785, 0.884, 7.885], [10.518, 13.522, 12.681], [6.685, 9.748, 11.368], [9.04, 1.848, 9.864], [3.239, 13.293, 4.973], [10.943, 11.102, 12.309], [7.177, 7.081, 8.23], [9.81, 10.556, 8.884], [3.781, 2.845, 10.93], [4.497, 10.513, 1.881], [2.456, 3.372, 8.844], [12.032, 1.501, 11.466], [0.069, 0.991, 9.638], [4.843, 12.61, 12.394], [0.214, 2.703, 3.154], [7.033, 10.291, 6.759], [8.717, 7.386, 4.097], [11.56, 6.386, 6.266], [3.102, 4.377, 0.899], [12.77, 9.094, 9.385], [0.794, 6.788, 7.596], [2.109, 9.93, 12.474], [1.161, 8.988, 2.404], [8.386, 13.273, 7.195], [1.679, 9.488, 4.868], [1.963, 11.898, 8.955], [11.479, 4.105, 0.295], [12.615, 12.904, 2.334], [8.208, 5.246, 5.201], [1.961, 6.436, 0.213], [5.18, 7.516, 5.886], [12.508, 7.888, 13.493], [0.586, 13.613, 5.455]], "Se": [[2.298, 3.903, 3.12], [12.261, 6.535, 8.672], [8.309, 6.385, 10.177], [0.123, 3.239, 8.859], [10.794, 3.283, 10.455], [9.58, 9.521, 11.12], [12.965, 11.495, 11.017], [8.402, 0.375, 11.673], [10.929, 8.099, 4.731], [3.92, 12.33, 7.303], [11.848, 3.954, 2.665], [0.88, 0.659, 2.109], [10.543, 0.121, 1.46], [2.975, 7.311, 5.019], [2.891, 5.685, 8.246], [4.776, 5.047, 11.398], [6.701, 1.167, 6.35], [6.083, 7.806, 12.719], [3.692, 10.818, 4.21], [7.048, 11.467, 13.185], [7.434, 11.78, 8.831], [5.276, 8.621, 8.097], [13.512, 12.995, 7.786], [5.561, 7.187, 2.71], [9.242, 3.309, 0.056], [0.133, 6.024, 5.448], [13.255, 2.752, 13.056], [13.451, 2.264, 5.432], [3.958, 10.579, 11.07], [11.188, 6.132, 12.606], [3.595, 12.444, 0.862], [1.37, 9.01, 8.237], [10.206, 0.777, 8.063], [8.897, 8.618, 7.459], [2.215, 0.301, 10.435], [12.368, 12.276, 4.584], [7.135, 0.252, 2.649], [3.313, 2.392, 6.821], [10.069, 4.588, 6.549], [8.852, 11.991, 5.285]]}}, "structure_relaxed_by_dft": {"cubic_cell_side_angstrom": 13.641, "positions_angstrom": {"As": [[11.312, 9.862, 0.827], [7.912, 3.35, 3.695], [7.172, 4.641, 11.25], [8.977, 7.018, 1.708], [13.494, 10.881, 1.156], [4.957, 1.264, 2.401], [0.214, 8.432, 11.39], [6.839, 8.98, 4.472], [1.004, 6.146, 11.25], [5.728, 1.38, 10.186], [7.277, 3.119, 9.286], [6.857, 10.373, 1.968], [0.037, 6.88, 1.52], [5.485, 4.475, 1.302], [0.883, 12.061, 12.795], [5.428, 3.501, 3.571], [3.134, 8.618, 0.574], [5.52, 1.989, 0.076], [6.213, 5.507, 6.689], [3.16, 2.155, 13.077]], "Ge": [[6.775, 8.031, 1.204], [3.049, 7.252, 10.091], [8.068, 4.721, 1.658], [6.513, 12.743, 4.682], [4.928, 0.909, 7.896], [10.627, 0.08, 13.027], [6.787, 9.894, 11.433], [9.257, 1.843, 10.115], [3.407, 13.216, 5.038], [10.892, 11.27, 12.5], [7.199, 7.197, 8.176], [9.772, 10.818, 9.023], [3.888, 2.916, 10.816], [4.324, 10.379, 2.038], [2.423, 3.255, 8.827], [12.475, 1.574, 11.932], [13.497, 0.721, 9.674], [4.808, 12.596, 12.477], [0.108, 2.723, 3.115], [7.173, 10.362, 6.611], [8.64, 7.363, 4.108], [11.527, 6.302, 6.2], [2.962, 4.339, 0.665], [12.747, 9.029, 9.155], [0.867, 6.643, 7.398], [2.11, 9.931, 12.378], [1.263, 8.934, 2.192], [8.528, 13.358, 7.316], [1.546, 9.309, 4.747], [2.112, 11.809, 8.93], [11.381, 4.378, 0.509], [12.629, 12.837, 2.409], [8.142, 5.222, 5.225], [1.878, 6.439, 13.528], [5.233, 7.616, 5.767], [12.425, 7.967, 13.397], [0.815, 13.534, 5.424]], "Se": [[2.199, 3.943, 2.949], [12.354, 6.496, 8.585], [8.325, 6.452, 10.117], [0.135, 3.099, 8.922], [11.028, 3.211, 10.767], [9.599, 9.667, 11.223], [12.833, 11.501, 11.084], [8.532, 0.368, 11.853], [10.899, 8.005, 4.663], [4.085, 12.345, 7.371], [11.681, 3.989, 2.916], [0.726, 0.739, 1.931], [10.444, 13.551, 1.835], [3.019, 7.245, 4.972], [2.907, 5.576, 8.137], [4.778, 5.156, 11.149], [6.824, 1.202, 6.356], [6.21, 7.824, 12.585], [3.567, 10.786, 4.412], [6.996, 11.49, 13.363], [7.551, 12.068, 9.041], [5.229, 8.606, 8.054], [0.148, 12.742, 7.589], [5.149, 6.779, 2.397], [9.239, 3.332, 0.087], [0.084, 5.816, 5.326], [13.346, 3.368, 13.366], [13.581, 2.18, 5.416], [4.0, 10.556, 11.019], [10.939, 6.283, 12.674], [3.433, 12.334, 0.901], [1.478, 8.844, 8.179], [10.36, 0.894, 8.172], [8.98, 8.775, 7.58], [2.159, 0.121, 10.478], [12.637, 12.122, 4.633], [7.108, 0.218, 2.603], [3.419, 2.374, 6.82], [9.989, 4.552, 6.581], [8.952, 12.013, 5.366]]}}, "run_times": ["melt and quench on a learned NEP in LAMMPS, and an anneal on PET-MAD-S 1.6, 6 runs (97 to 103 atoms): 1,003 to 1,729 s each on 4 vCPUs (AMD EPYC, Intel Xeon).", "r²SCAN+rVV10 relaxation in VASP, 6 runs (97 to 103 atoms): 553 to 1,016 s each on 16 vCPUs (AMD EPYC, Intel Xeon).", "r²SCAN response to a field in VASP, 3 runs (97 to 103 atoms): 1,576 to 3,043 s each on 16 vCPUs (AMD EPYC).", "r²SCAN+rVV10 force constants in VASP, 3 runs (97 to 103 atoms): 443 to 553 s each on 16 vCPUs (AMD EPYC, Intel Xeon).", "r²SCAN+rVV10 elastic constants in VASP, 6 runs (97 to 103 atoms): 730 to 1,078 s each on 16 vCPUs (AMD EPYC, Intel Xeon).", "HSE06 levels in VASP, 4 runs (97 to 103 atoms): 123 to 230 s each on 16 vCPUs (AMD EPYC, Intel Xeon).", "r²SCAN optical spectrum in VASP, 4 runs (97 to 103 atoms): 349 to 695 s each on 16 vCPUs (AMD EPYC, Intel Xeon).", "r²SCAN response to a field in VASP, with no result: 6,216 s on 16 vCPUs (AMD EPYC)."]}